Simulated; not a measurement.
{"formula": "ZrMnFe", "space_group": "Pm", "property": "orbital make-up of the electronic states", "method": {"name": "r²SCAN, with Löwdin's projections of the states", "program": "our DFT code", "known_error": "In our tests on 61 crystals, our DFT code and VASP agreed within 0.05 eV on a centre and 1 point on a share nine times in ten, but another choice of orbitals often changes a share by 10 to 60% of itself, and typically moves a centre by 0.1 eV, or by 0.3 for an early metal's d and 0.7 for a metal's p."}, "notes": ["Our DFT code projects the states on free atoms' orbitals, made orthogonal by Löwdin's method, and our own script averages over energy, so counts and shares are approximate.", "A shell's centre is the mean energy of the middle 80% of its filled states, over all its element's atoms, and its marks are the means around their 10% and 90% points. Its count includes its share of the bonds, so a formally empty shell has one too.", "Energies are from the Fermi level, and states are counted down to −12 eV, or −17 for Zr 4d. A shell may have gaps between its marks, so its centre is a mean and needn't be a level. Weight in a distant band can pull a mark far out, and the centre too.", "Densities of states are of both spins, and are converged to about 5%, except beside narrow peaks and in dips. Those at the Fermi level are averaged over about 0.1 eV, so beside a steep edge they take in its tail.", "The rest of the states lies in shells that aren't named, such as most elements' outer s, or in no orbital, as between the atoms. Most metals' empty p shells aren't projected on, so their neighbours' counts and shares take in part of that weight.", "The remaining notes are on the crystal's structure and ground state.", "r²SCAN puts the magnetic metals Cr, Fe and Co too low in energy beside many of their compounds, so one that has been made can seem unstable, most of all where that element is among its competing phases.", "r²SCAN can give a metal moments that are too large, or that the real one lacks, and can choose the wrong order.", "r²SCAN's large moments on Mn made several metals' volumes over 5% too large in our tests."], "caution": "The crystal's structure or ground state is in some doubt; see the notes after the results.", "structure": {"cell": {"a": 5.043, "b": 8.415, "c": 5.052, "beta": 119.55}, "sites": [["Zr", "2c", 0, 0.1904, 0], ["Zr", "2c", 0.3324, 0.3184, 0.6671], ["Mn", "1a", 0.043, 0, 0.5153], ["Mn", "1a", 0.525, 0, 0.5051], ["Mn", "2c", 0.6655, 0.2478, 0.3312], ["Fe", "1a", 0.5237, 0, 0.0003], ["Fe", "1b", 0.332, 0.5, 0.1663], ["Fe", "1b", 0.832, 0.5, 0.6659], ["Fe", "1b", 0.8331, 0.5, 0.1651]], "relaxed_in": "r²SCAN", "starting_structure": "a calculated one from the Alexandria database"}, "values": {"filled_shells": {"Zr 4d": {"electrons_per_atom": 3.2, "centre_eV": -1.93, "lower_mark_eV": -4.1, "upper_mark_eV": -0.4}, "Mn 3d": {"electrons_per_atom": 5.7, "centre_eV": -2.61, "lower_mark_eV": -3.9, "upper_mark_eV": -0.8}, "Fe 3d": {"electrons_per_atom": 6.8, "centre_eV": -2.23, "lower_mark_eV": -3.9, "upper_mark_eV": -0.7}}, "states_at_the_fermi_level_per_eV_per_atom": 0.62, "mean_states_per_eV_per_atom_in_ranges_from_the_fermi_level": {"−1.5 to 0 eV": 1.22, "−0.3 to 0 eV": 0.8, "0 to 0.3 eV": 0.57, "0 to 1.5 eV": 0.99}, "shares_at_the_fermi_level_percent": {"Zr 4d": 33, "Mn 3d": 28, "Fe 3d": 23, "the rest": 17}, "states_at_the_fermi_level_per_eV_per_atom_of_its_element": {"Zr 4d": 0.6, "Mn 3d": 0.51, "Fe 3d": 0.43}}, "ground_state": {"method": "r²SCAN", "program": "our DFT code", "energy_above_hull_meV_per_atom": 54, "magnetic_order": "ferrimagnetic"}, "notes_on_the_results": {"notes": ["Within 1.5 eV of the Fermi level the density of states, per eV and atom and averaged over about 0.1 eV, is highest (1.80) at −0.85 eV. Within 1.5 eV of the Fermi level it is lowest (0.56) at +0.10 eV.", "The remaining notes are on the crystal's structure and ground state.", "The crystal's relaxation began in space group Amm2 with 12 atoms in the primitive cell, and didn't keep that symmetry.", "Another structure of this formula, one from the Materials Project in space group Amm2, lies 12 meV per atom below the crystal.", "Against the structure on which the magnetic orders were first compared, the lowest one's relaxation strains the crystal by up to 1.4% and shifts atoms by up to 0.15 Å."]}, "run_times": {"this_property": ["Our DFT code, r²SCAN single point with density of states (12 atoms, 320 k-points, 1,800-point k-mesh for the density of states, spin-polarised): 8.8 min on 16 vCPUs (Intel Xeon)."]}}